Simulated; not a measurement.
{"formula": "CsSnSe3", "space_group": "P-1", "property": "point defect", "of": {"defect": "Sb on Se's site", "site": ["Se", "2i", 0.1851, 0.6228, 0.6148]}, "method": {"name": "r²SCAN+rVV10 supercell at one k-point, searched from several starting structures in PBEsol, corrected for its size, and set against HSE06's band edges", "program": "VASP 6.6.1, with our DFT code for the band edges and the permittivity, and pydefect 0.10.1 for the correction", "known_error": "Twenty-four acceptors' levels were 0.26 eV from measured ones on average, and mostly too deep; formation energies were 0.5 eV off for Schottky and Frenkel pairs, nearly all in halides, and a like calculation of neutral oxygen vacancies was 0.8 eV off."}, "notes": ["Only the nearest neighbours are listed, so longer bonds may be left out.", "The remaining notes are on the crystal's structure and ground state.", "The gap in r²SCAN+rVV10 is typically 20 to 30% too narrow, by our tests."], "values": {"host_band_gap_eV": 1.89, "stable_charges": [1, 0, -1], "transition_levels": [{"charges": "+1/0", "above_valence_band_eV": 1.08, "below_conduction_band_eV": 0.81}, {"charges": "0/-1", "above_valence_band_eV": 1.47, "below_conduction_band_eV": 0.42}], "formation_energy_with_fermi_level_at_valence_band_top_eV": {"+1": 0.38, "0": 1.46, "-1": 2.93}, "formation_energy_with_fermi_level_in_mid_gap_eV": 1.32, "growth_for_these_energies": {"favours_the_defect": "most", "chemical_potentials_from_elements_at_0_K_eV": {"Sb": -0.55, "Se": -0.15}, "in_equilibrium_with": ["solid Cs₂Sn₂Se₅ (structure by analogy)", "solid CsSb₂Se₄ from the Materials Project", "solid Cs₂Sn₃Sb₂Se₁₀ (structure by analogy)"]}, "unpaired_electrons": {"+1": 0, "0": 1, "-1": 0}, "capture_of_a_carrier": {"charge_before": -1, "captures": "hole", "zero_phonon_line_eV": 1.47, "relaxation_energy_eV": 0.32, "mean_phonon_energy_meV": 18, "huang_rhys_factor": 17.6, "classical_barrier_to_nonradiative_capture_eV": 1.05, "emission_peak_if_radiative_eV": 1.15, "emission_width_at_300_K_eV": 0.31}}, "structure": {"cell": {"a": 7.13, "b": 7.112, "c": 8.08, "alpha": 93.55, "beta": 115.83, "gamma": 109.27}, "sites": [["Cs", "2i", 0.231, 0.1892, 0.3693], ["Sn", "2i", 0.2236, 0.5143, 0.9271], ["Se", "2i", 0.1851, 0.6228, 0.6148], ["Se", "2i", 0.228, 0.6986, 0.2115], ["Se", "2i", 0.3358, 0.2091, 0.9476]], "relaxed_in": "r²SCAN+rVV10", "starting_structure": "a calculated one from the Materials Project"}, "ground_state": {"method": "r²SCAN+rVV10", "program": "our DFT code", "energy_above_hull_meV_per_atom": 0, "magnetic_order": "none"}, "notes_on_the_results": {"notes": ["Charges from +1 to −1 were calculated, in a supercell of 50 atoms whose images lie 12.0 Å apart. There, at one mean-value k-point, away from Γ, VASP relaxed twelve defect structures with PBEsol, and then, with r²SCAN+rVV10, the best at each charge that the defect held. A relaxation stops, often at its first step in the second functional, once it is predicted to gain under 4 meV more in the first or 8 meV in the second, and that gain is counted. One that runs out of steps may have up to 50 meV left. The size correction (after Kumagai and Oba) uses a static permittivity of 6.0 to 12.9 by axis. Of three sites it is on the one that is lowest at a charge of −1, by 0.44 and 0.64 eV in PBEsol. Its other charges were started only there, and on another site its levels may differ.", "Aligned by the mean electrostatic potential, HSE06's valence-band top lies 0.33 eV below r²SCAN+rVV10's, and its conduction-band bottom 0.23 eV above r²SCAN+rVV10's, whose gap is 1.33 eV with the supercell's settings. These values leave out spin–orbit coupling, which hardly changes the ground state's gap. Unless it is said below, a deep level stays put while those edges move, so its depth changes by that edge's shift.", "At a charge of −1, it has 1 Se at 2.65 Å and 1 Sn at 2.73 Å, where Se had 1 Se at 2.40 Å and 1 Sn at 2.61 Å, and lies 0.3 Å off the site. At a charge of 0, with one unpaired electron and 63% of the atoms' spin on one Sb, it has 1 Se at 2.59 Å and 1 Sn at 2.79 Å, where Se had 1 Se at 2.40 Å and 1 Sn at 2.61 Å, and lies 0.4 Å off the site. At a charge of +1, it has 2 Se at 2.61 to 2.65 Å and 1 Sn at 2.82 Å, where Se had 1 Se at 2.40 Å and 1 Sn at 2.61 Å, and lies 0.8 Å off the site, and one Se atom has moved 1.4 Å off its site.", "At a charge of −1 the defect can capture a hole from the valence-band top, which frees 1.47 eV. The atoms then move, by 5.2 amu^½ Å in mass-weighted distance, and give 0.32 eV to phonons, so the emission peaks at 1.15 eV. Of that relaxation, 0.12 eV is the correction for the cell's size, mostly for the ions' polarisation beyond it. The motion and its forces are only those within the cell. By the forces that set off that motion, the phonons' mean energy is 18 meV, and so the Huang–Rhys factor is 18. That makes the band 0.18 eV wide at half its height in the cold, and 0.31 eV at 300 K. The two states' parabolas cross 1.0 eV up, which is the classical barrier to capture without light. Any error in HSE06's gap passes into these energies. Stiff modes rule the phonons' mean energy, so the Huang–Rhys factor is a lower bound. The hole is taken from its band's edge, though by this method it first traps itself in this crystal, by 0.16 eV, which would lower the zero-phonon line by as much. In our tests in GaN, this method's emission peaks were 0.15 to 0.9 eV too low."]}, "run_times": {"this_property": ["Our DFT code, r²SCAN single point, 2 runs (10 atoms): 12 s (36 k-points) and 38 s (144 k-points) on 4 vCPUs (Intel Xeon 6975P-C).", "Our DFT code, r²SCAN single point with band energies, 4 runs (10 atoms): from 12 s (36 k-points, bands at 15 k-points) to 54 s (36 k-points, bands at 146 k-points) on 4 vCPUs (Intel Xeon), summing to 2.1 min.", "Our DFT code, HSE06 single point with band energies (10 atoms, 48 k-points, bands at 1 k-point): 1.9 min on 32 vCPUs (AMD EPYC).", "Our DFT code, r²SCAN DFPT Γ-point phonons, permittivity and Born charges with their ground state (10 atoms, 48 k-points, further k-points of its own for the field's response): 4.0 min on 4 vCPUs (AMD EPYC 9R45).", "pydefect, finite-size charge corrections, 12 runs: 2 to 3 s each on 4 vCPUs (AMD EPYC), summing to 29 s.", "Its runs, timed or not, include those on the perfect crystal, and any on an element, but not those behind its hull of competing phases."]}}